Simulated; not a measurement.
{"formula": "Rh4Zn3In", "space_group": "R-3m", "property": "electric field gradients and quadrupole couplings", "method": {"name": "r²SCAN", "program": "dft", "known_error": "In our tests on 74 crystals, 83 quadrupole couplings of various elements lay typically 10% from the measured ones, and within 25% four times in five, though small ones can be far off."}, "notes": ["The gradients are for atoms at rest. Vzz is the tensor's principal value of largest size. A coupling is the size of eQVzz/h, for the isotope's tabulated quadrupole moment Q (Stone, IAEA, INDC(NDS)-0833, 2021). A site's number counts its element's sites in the structure's order.", "Spin–orbit coupling is left out, which can move the gradients at and beside In. In our tests it moved some heavy elements' by next to nothing, and Bi's in Bi₂Se₃ by over half."], "structure": {"cell": {"a": 4.302, "c": 21.136}, "sites": [["Rh", "6c", 0, 0, 0.1218], ["Rh", "6c", 0, 0, 0.3725], ["Zn", "3a", 0, 0, 0], ["Zn", "6c", 0, 0, 0.2515], ["In", "3b", 0, 0, 0.5]], "relaxed_in": "r²SCAN", "starting_structure": "a calculated one from the Alexandria database"}, "values": {"sites": {"Rh1": {"Vzz_1e21_V_per_m2": -0.37, "asymmetry": 0.0}, "Rh2": {"Vzz_1e21_V_per_m2": 0.47, "asymmetry": 0.0}, "Zn1": {"Vzz_1e21_V_per_m2": -0.48, "asymmetry": 0.0, "isotope": "67Zn", "quadrupole_coupling_size_MHz": 1.42, "highest_NQR_line_MHz": 0.425}, "Zn2": {"Vzz_1e21_V_per_m2": 0.25, "asymmetry": 0.0, "isotope": "67Zn", "quadrupole_coupling_size_MHz": 0.742, "highest_NQR_line_MHz": 0.223}, "In": {"Vzz_1e21_V_per_m2": 0.93, "asymmetry": 0.0, "Vzz_axis": "along c (towards a neighbouring Rh)", "isotope": "115In", "quadrupole_coupling_size_MHz": 17.3, "highest_NQR_line_MHz": 2.88}}}, "ground_state": {"method": "r²SCAN", "program": "dft", "energy_above_hull_meV_per_atom": 6, "magnetic_order": "none"}, "notes_on_the_results": {"notes": ["By Löwdin's projections, In's p orbital along the axis of Vzz holds 0.83 electrons, and the two across it 0.82 each on average. These counts move charge from anions to cations, so they compare only between sites with like neighbours, and to about 0.03 electron. In our tests an imbalance of under 0.2 electron followed the gradient poorly.", "At Rh1, Rh2, Zn1 and Zn2, a coarser mesh of k-points may change the gradient by up to a quarter, or by 0.04 × 10²¹ V/m² where it is small."]}, "run_times": {"this_property": ["r²SCAN single point with electric field gradients (8 atoms, 4,000 k-points): 22 s on 16 vCPUs (AMD EPYC).", "r²SCAN single point with electric field gradients (8 atoms, 1,728 k-points): 30 s on 4 vCPUs (AMD EPYC).", "r²SCAN single point (8 atoms, 864 k-points): 26 s on 4 vCPUs (AMD EPYC).", "Together these used 9.6 vCPU-minutes."]}}